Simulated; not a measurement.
{"formula": "Sc2NiPdSb2", "space_group": "Pm", "property": "electric field gradients and quadrupole couplings", "method": {"name": "r²SCAN", "program": "our DFT code", "known_error": "In our tests on 74 crystals, 83 quadrupole couplings of various elements lay typically 10% from the measured ones, and within 25% four times in five, though small ones can be far off."}, "notes": ["The gradients are for atoms at rest. Vzz is the tensor's principal value of largest size. A coupling is the size of eQVzz/h, for the isotope's tabulated quadrupole moment Q (Stone, IAEA, INDC(NDS)-0833, 2021). A site's number counts its element's sites in the structure's order.", "Spin–orbit coupling is left out, which can move the gradients at and beside Sb. In our tests it moved some heavy elements' by next to nothing, and Bi's in Bi₂Se₃ by over half.", "The gradient at Ni1, Ni2, Ni3 and Ni4 is less sure than the known error says. In our repeats of gradients over 0.3 × 10²¹ V/m² that passed our other checks, our DFT code's and VASP's sizes differed by over a quarter at 17 of 48 sites of Ni and 12 of 44 of Ir, against 4% of all others."], "caution": "Some of these results are doubtful; see the notes after them.", "values": {"sites": {"Sc1": {"Vzz_1e21_V_per_m2": -0.136, "asymmetry": 0.23, "isotope": "45Sc", "quadrupole_coupling_size_MHz": 0.724, "highest_NQR_line_MHz": 0.154}, "Sc2": {"Vzz_1e21_V_per_m2": 0.183, "asymmetry": 0.21, "isotope": "45Sc", "quadrupole_coupling_size_MHz": 0.974, "highest_NQR_line_MHz": 0.208}, "Sc3": {"Vzz_1e21_V_per_m2": 0.169, "asymmetry": 0.52, "isotope": "45Sc", "quadrupole_coupling_size_MHz": 0.897, "highest_NQR_line_MHz": 0.187}, "Sc4": {"Vzz_1e21_V_per_m2": 0.21, "asymmetry": 0.12, "isotope": "45Sc", "quadrupole_coupling_size_MHz": 1.13, "highest_NQR_line_MHz": 0.241}, "Sc5": {"Vzz_1e21_V_per_m2": 0.117, "asymmetry": 0.94, "isotope": "45Sc", "quadrupole_coupling_size_MHz": 0.625, "highest_NQR_line_MHz": 0.121}, "Sc6": {"Vzz_1e21_V_per_m2": -0.16, "asymmetry": 0.66, "isotope": "45Sc", "quadrupole_coupling_size_MHz": 0.848, "highest_NQR_line_MHz": 0.173}, "Sc7": {"Vzz_1e21_V_per_m2": 0.21, "asymmetry": 0.6, "isotope": "45Sc", "quadrupole_coupling_size_MHz": 1.1, "highest_NQR_line_MHz": 0.227}, "Sc8": {"Vzz_1e21_V_per_m2": 0.23, "asymmetry": 0.64, "isotope": "45Sc", "quadrupole_coupling_size_MHz": 1.23, "highest_NQR_line_MHz": 0.252}, "Ni1": {"Vzz_1e21_V_per_m2": -0.17, "asymmetry": 0.03, "isotope": "61Ni", "quadrupole_coupling_size_MHz": 0.665, "highest_NQR_line_MHz": 0.333}, "Ni2": {"Vzz_1e21_V_per_m2": -0.85, "asymmetry": 0.25, "isotope": "61Ni", "quadrupole_coupling_size_MHz": 3.31, "highest_NQR_line_MHz": 1.67}, "Ni3": {"Vzz_1e21_V_per_m2": -0.198, "asymmetry": 0.96, "isotope": "61Ni", "quadrupole_coupling_size_MHz": 0.775, "highest_NQR_line_MHz": 0.443}, "Ni4": {"Vzz_1e21_V_per_m2": -0.81, "asymmetry": 0.09, "isotope": "61Ni", "quadrupole_coupling_size_MHz": 3.17, "highest_NQR_line_MHz": 1.59}, "Pd1": {"Vzz_1e21_V_per_m2": null}, "Pd2": {"Vzz_1e21_V_per_m2": null}, "Pd3": {"Vzz_1e21_V_per_m2": null}, "Pd4": {"Vzz_1e21_V_per_m2": null}, "Sb1": {"Vzz_1e21_V_per_m2": 2.24, "asymmetry": 0.11, "Vzz_axis": "along c (towards a neighbouring Ni)", "isotope": "121Sb", "quadrupole_coupling_size_MHz": 29.4, "highest_NQR_line_MHz": 8.81}, "Sb2": {"Vzz_1e21_V_per_m2": 1.19, "asymmetry": 0.9, "Vzz_axis": "at 60° to its shortest bond (to Ni)", "isotope": "121Sb", "quadrupole_coupling_size_MHz": 15.6, "highest_NQR_line_MHz": 4.2}, "Sb3": {"Vzz_1e21_V_per_m2": 1.31, "asymmetry": 0.17, "Vzz_axis": "at 86° to its shortest bond (to Ni)", "isotope": "121Sb", "quadrupole_coupling_size_MHz": 17.2, "highest_NQR_line_MHz": 5.12}, "Sb4": {"Vzz_1e21_V_per_m2": 1.42, "asymmetry": 0.73, "Vzz_axis": "along c (towards a neighbouring Ni)", "isotope": "121Sb", "quadrupole_coupling_size_MHz": 18.6, "highest_NQR_line_MHz": 5.15}, "Sb5": {"Vzz_1e21_V_per_m2": 1.64, "asymmetry": 0.95, "Vzz_axis": "along b", "isotope": "121Sb", "quadrupole_coupling_size_MHz": 21.5, "highest_NQR_line_MHz": 5.73}, "Sb6": {"Vzz_1e21_V_per_m2": -1.89, "asymmetry": 0.07, "Vzz_axis": "at 87° to its shortest bond (to Ni)", "isotope": "121Sb", "quadrupole_coupling_size_MHz": 24.8, "highest_NQR_line_MHz": 7.44}, "Sb7": {"Vzz_1e21_V_per_m2": 1.47, "asymmetry": 0.17, "Vzz_axis": "at 61° to its shortest bond (to Pd)", "isotope": "121Sb", "quadrupole_coupling_size_MHz": 19.2, "highest_NQR_line_MHz": 5.74}, "Sb8": {"Vzz_1e21_V_per_m2": -0.59, "asymmetry": 0.67, "Vzz_axis": "at 66° to its shortest bond (to Ni)", "isotope": "121Sb", "quadrupole_coupling_size_MHz": 7.7, "highest_NQR_line_MHz": 2.15}}}, "structure": {"cell": {"a": 7.622, "b": 4.387, "c": 14.574, "beta": 99.81}, "sites": [["Sc", "1a", 0, 0, 0], ["Sc", "1a", 0.2441, 0, 0.751], ["Sc", "1a", 0.4924, 0, 0.502], ["Sc", "1a", 0.7467, 0, 0.2447], ["Sc", "1b", 0.0031, 0.5, 0.5034], ["Sc", "1b", 0.2461, 0.5, 0.2447], ["Sc", "1b", 0.5013, 0.5, 0.0024], ["Sc", "1b", 0.7577, 0.5, 0.7551], ["Ni", "1a", 0.1854, 0, 0.5652], ["Ni", "1a", 0.6874, 0, 0.0619], ["Ni", "1a", 0.9401, 0, 0.8156], ["Ni", "1b", 0.1864, 0.5, 0.0612], ["Pd", "1a", 0.4327, 0, 0.3095], ["Pd", "1b", 0.4369, 0.5, 0.8143], ["Pd", "1b", 0.6864, 0.5, 0.566], ["Pd", "1b", 0.9363, 0.5, 0.3103], ["Sb", "1a", 0.1238, 0, 0.3809], ["Sb", "1a", 0.3713, 0, 0.1183], ["Sb", "1a", 0.6349, 0, 0.879], ["Sb", "1a", 0.8832, 0, 0.631], ["Sb", "1b", 0.119, 0.5, 0.8784], ["Sb", "1b", 0.3644, 0.5, 0.6245], ["Sb", "1b", 0.6236, 0.5, 0.3756], ["Sb", "1b", 0.8731, 0.5, 0.1191]], "relaxed_in": "r²SCAN", "starting_structure": "a calculated one from the Open Quantum Materials Database"}, "ground_state": {"method": "r²SCAN", "program": "our DFT code", "energy_above_hull_meV_per_atom": 11, "magnetic_order": "none"}, "notes_on_the_results": {"notes": ["In 10²¹ V/m², Vzz comes out as +1.11 (asymmetry 0.54) at Pd1, −0.41 (asymmetry 0.02) at Pd2, −0.32 (asymmetry 0.51) at Pd3 and +0.92 (asymmetry 0.54) at Pd4. That isn't given as a value, since it's what is left of large parts that cancel, on which our codes have disagreed.", "By Löwdin's projections, Sb1's p orbital along the axis of Vzz holds 1.31 electrons, and the two across it 1.32 each on average; Sb5's p orbital along the axis of Vzz holds 1.32 electrons, and the two across it 1.33 each on average; Sb6's p orbital along the axis of Vzz holds 1.33 electrons, and the two across it 1.32 each on average. These counts move charge from anions to cations, so they compare only between sites with like neighbours, and to about 0.03 electron. In our tests an imbalance of under 0.2 electron followed the gradient poorly.", "Where the asymmetry is near 1, Vzz's sign and axis say little.", "The remaining notes are on the crystal's structure and ground state.", "The ground state's band edges weren't searched for again with spin–orbit coupling, so its gap with that may be too wide.", "Without spin–orbit coupling, a narrow gap in r²SCAN of a compound of Sb, Te, Hg or Tl can be too wide as well as too narrow."]}, "run_times": {"this_property": ["Our DFT code, r²SCAN single point with electric field gradients (24 atoms, 80 k-points): 49 s on 16 vCPUs (AMD EPYC).", "Our DFT code, r²SCAN single point (24 atoms, 80 k-points): 63 s on 16 vCPUs (AMD EPYC).", "Together these used 30 vCPU-minutes."]}}